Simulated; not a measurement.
{"formula": "La3MgIn3", "space_group": "C2/m", "property": "orbital make-up of the electronic states", "method": {"name": "r²SCAN, with Löwdin's projections of the states", "program": "our DFT code", "known_error": "In our tests on 61 crystals, our DFT code and VASP agreed within 0.05 eV on a centre and 1 point on a share nine times in ten, but another choice of orbitals often changes a share by 10 to 60% of itself, and typically moves a centre by 0.1 eV, or by 0.3 for an early metal's d and 0.7 for a metal's p."}, "notes": ["Our DFT code projects the states on free atoms' orbitals, made orthogonal by Löwdin's method, and our own script averages over energy, so counts and shares are approximate.", "A shell's centre is the mean energy of the middle 80% of its filled states, over all its element's atoms, and its marks are the means around their 10% and 90% points. Its count includes its share of the bonds, so a formally empty shell has one too.", "Energies are from the Fermi level, and states are counted down to −12 eV, or −17 for La 5d, In 5s and In 5p. A shell may have gaps between its marks, so its centre is a mean and needn't be a level. Weight in a distant band can pull a mark far out, and the centre too.", "Densities of states are of both spins, and are converged to about 5%, except beside narrow peaks and in dips. Those at the Fermi level are averaged over about 0.1 eV, so beside a steep edge they take in its tail.", "The rest of the states lies in shells that aren't named, such as most elements' outer s, or in no orbital, as between the atoms. Most metals' empty p shells aren't projected on, so their neighbours' counts and shares take in part of that weight.", "The d shell of La is wide enough to take in part of the neighbours' states, so its weight in the filled states and at the Fermi level can be too high.", "The f shell of La is empty in the free atom, so its count is mixed in from other states, and its weight in the filled states and at the Fermi level depends much on the projection.", "These states are calculated without spin–orbit coupling, which would split In 5p."], "caution": "The crystal's structure or ground state is in some doubt; see the notes after the results.", "values": {"filled_shells": {"La 5d": {"electrons_per_atom": 2.0, "centre_eV": -1.3, "lower_mark_eV": -4.8, "upper_mark_eV": -0.2}, "La 4f": {"electrons_per_atom": 0.1, "centre_eV": -0.79, "lower_mark_eV": -3.0, "upper_mark_eV": -0.2}, "In 5s": {"electrons_per_atom": 1.2, "centre_eV": -5.31, "lower_mark_eV": -6.7, "upper_mark_eV": -2.9}, "In 5p": {"electrons_per_atom": 2.5, "centre_eV": -1.32, "lower_mark_eV": -4.0, "upper_mark_eV": -0.3}}, "states_at_the_fermi_level_per_eV_per_atom": 0.63, "mean_states_per_eV_per_atom_in_ranges_from_the_fermi_level": {"−1.5 to 0 eV": 0.95, "−0.3 to 0 eV": 0.87, "0 to 0.3 eV": 0.52, "0 to 1.5 eV": 0.75}, "shares_at_the_fermi_level_percent": {"La 5d": 61, "In 5p": 27, "La 4f": 4, "In 5s": 1, "the rest": 6}, "states_at_the_fermi_level_per_eV_per_atom_of_its_element": {"La 5d": 0.9, "La 4f": 0.065, "In 5s": 0.014, "In 5p": 0.4}}, "structure": {"cell": {"a": 12.032, "b": 4.895, "c": 15.798, "beta": 109.97}, "sites": [["La", "4i", 0.0288, 0, 0.3789], ["La", "4i", 0.0945, 0, 0.9168], ["La", "4i", 0.243, 0, 0.2206], ["Mg", "4i", 0.2573, 0, 0.5954], ["In", "4i", 0.3742, 0, 0.4502], ["In", "4i", 0.3845, 0, 0.9277], ["In", "4i", 0.4598, 0, 0.7659]], "relaxed_in": "r²SCAN", "starting_structure": "a calculated one from the Alexandria database"}, "ground_state": {"method": "r²SCAN", "program": "our DFT code", "energy_above_hull_meV_per_atom": 35, "magnetic_order": "ferromagnetic"}, "notes_on_the_results": {"notes": ["Within 1.5 eV of the Fermi level the density of states, per eV and atom and averaged over about 0.1 eV, is highest (1.42) at −0.50 eV. It stays above half of that from −1.23 to −0.03 eV. Within 1.5 eV of the Fermi level it is lowest (0.50) at +0.15 eV.", "The remaining notes are on the crystal's structure and ground state.", "DFT often gives a metal weak moments that the real one lacks, so this one's may not be real."]}, "run_times": {"this_property": ["Our DFT code, r²SCAN single point with density of states (14 atoms, 8×8×8 k-mesh, 15×15×15 k-mesh for the density of states, spin-polarised): 11 min on 16 vCPUs (AMD EPYC)."]}}